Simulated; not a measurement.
{"formula": "Co2Si3", "space_group": "P-4c2", "property": "surface energy and work function", "of": {"face": "(0 0 1)", "termination": "half a plane of CoSi2, with Co at 1.00 Å beneath it as cut"}, "method": {"name": "r²SCAN on a slab", "program": "dft", "known_error": "In our r²SCAN tests on four faces of Fe and Ni, work functions were 0.25 to 1.0 eV too low, and Fe's mean surface energy matched measurement; other magnets' are untested."}, "notes": ["Those differ slightly, which adds to the error of any difference between the runs, and can by itself fail a check.", "The slab was started in the crystal's magnetic order, and no other was tried at the face.", "The surface stress is rough: in our test on one face of a metal, it went from 0.8 to 1.9 N/m with the mesh and the thickness.", "The moments are sizes, for each element's outermost atoms, however deep those lie. Each is within a sphere whose radius is about 0.4 of its atom's shortest bond, so a change in that bond at the face changes the value by that alone.", "The cut leaves half of one plane on each side, and a face that ends in a whole plane can have very different values.", "The cut breaks 34.9 Co–Si (2.22 to 2.66 Å) and 7.0 Si–Si (2.55 Å) bonds per nm², for the two new faces together.", "The slab is bare and stoichiometric. A learned potential (PET-OMat) chose its cut and starting positions, from which r²SCAN relaxed it, with its middle held. A reconstruction may have been missed, and no other thickness was tried.", "The remaining notes are on the crystal's structure and ground state.", "A real form can lie above another if it is made at high pressure or temperature. DFT can also misrank two forms, as r²SCAN puts rutile above anatase, and hcp Co above bcc.", "r²SCAN puts the magnetic metals Cr, Fe and Co too low in energy beside many of their compounds, so one that has been made can seem unstable, most of all where that element is among its competing phases."], "caution": "Some of these results are doubtful; see the notes after them.", "structure": {"cell": {"a": 5.349, "c": 8.336}, "sites": [["Co", "2a", 0, 0, 0.25], ["Co", "2d", 0.5, 0.5, 0], ["Co", "4i", 0, 0.5, 0.1304], ["Si", "4e", 0.3276, 0.3276, 0.25], ["Si", "8j", 0.152, 0.3007, 0.9057]], "relaxed_in": "r²SCAN", "starting_structure": "a calculated one from the Materials Project", "slab": {"atoms": 80, "thickness_A": 16.7, "surface_cell": {"a": 7.57, "b": 7.57, "gamma": 90.0}}}, "values": {"surface_energy_J_per_m2": null, "work_function_eV": 4.74, "tensile_surface_stress_averaged_over_directions_N_per_m": 5.9, "outer_atoms_move_out_from_slab_middle_A": {"Si": 0.01, "Co": -0.53}, "moment_within_spheres_of_topmost_atoms_μB": {"Co": 0.04}, "their_moment_within_spheres_in_the_crystal_μB": {"Co": 0.43}}, "ground_state": {"method": "r²SCAN", "program": "dft", "energy_above_hull_meV_per_atom": 264, "magnetic_order": "ferromagnetic"}, "notes_on_the_results": {"notes": ["Relaxed in a learned potential, the crystal would itself distort in this face's cell. That may have lowered the surface energy by up to 0.28 J/m², so it isn't given as a value. The slab's free planes may have distorted too, so its other values are less sure.", "Relaxing forms new Co–Si bonds of 2.32 Å in place of severed ones.", "The remaining notes are on the crystal's structure and ground state.", "Another structure of this formula, one from OQMD in space group P-3m1, lies 204 meV per atom below the crystal.", "DFT often gives a metal weak moments that the real one lacks, so this one's may not be real."]}, "run_times": {"this_property": ["The learned potential PET-OMat, first guess at the structure, which DFT may not use (20 atoms): 11 s on 4 vCPUs (AMD EPYC).", "The learned potential PET-OMat, screening and relaxations of candidate slabs, 5 runs: from 2.6 min (at most 96 atoms, 1 face) to 8.7 min (at most 96 atoms, 7 faces) on 16 vCPUs (AMD EPYC), summing to 28 min.", "r²SCAN relaxation in a fixed cell, 4 runs (spin-polarised, cell with vacuum): from 3.8 min (80 atoms, 25 k-points, 9 steps) to 7.4 min (40 atoms, 49 k-points, 18 steps) on 16 vCPUs (AMD EPYC), summing to 22 min.", "r²SCAN single point, 2 runs (spin-polarised, cell with vacuum): 25 min (40 atoms, 121 k-points) and 69 min (80 atoms, 44 k-points) on 16 vCPUs (AMD EPYC).", "r²SCAN single point, 6 runs (spin-polarised): from 55 s (20 atoms, 968 k-points) to 9.4 min (80 atoms, 44 k-points, cell with vacuum) on 16 vCPUs (AMD EPYC), summing to 18 min.", "r²SCAN single point (80 atoms, 64 k-points, spin-polarised, cell with vacuum): 2.7 min on 32 vCPUs (AMD EPYC).", "r²SCAN relaxation in a fixed cell, 2 runs (spin-polarised, cell with vacuum): 35 min (40 atoms, 35 k-points, 8 steps) and 1.8 h (80 atoms, 21 k-points, 9 steps) on 16 vCPUs (AMD EPYC).", "r²SCAN relaxation in a fixed cell, with its SCF unconverged, 2 runs (80 atoms, 20 k-points, spin-polarised, cell with vacuum): 73 min to 1.8 h each on 16 vCPUs (AMD EPYC).", "r²SCAN relaxation in a fixed cell, out of memory (80 atoms, 20 k-points, spin-polarised, cell with vacuum): 22 s on 32 vCPUs (AMD EPYC).", "Together these used 131 vCPU-hours.", "These runs were for 6 cuts of its faces together."]}}